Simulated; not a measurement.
{"formula": "Sc4Ag2ZnAl", "space_group": "R-3m", "property": "relaxed structure and formation energy", "method": {"name": "r²SCAN", "program": "dft", "known_error": "On alloys and other crystals with few anions or none in our tests, it missed measured formation enthalpies by 0.05 eV per atom and volumes by 1.5% on average. Its competing phases and elements may have used any of our builds. Put on one zero, their energies agreed within 0.13 meV per atom in nine of ten, but about one magnetic run in fifty ended in another state."}, "notes": ["A learned potential took the relaxation's first steps, and DFT finished it. No distortion of lower symmetry was looked for, except any that an order of spins or orbitals brings, so the crystal may be unstable against one.", "The hull is built from a list of measured and predicted phases of these elements, in the same method. Most of those were relaxed by a learned potential and then loosely by DFT, which in a few left the potential's cell as it was.", "In our tests the cohesive energies of 22 transition metals missed by 0.4 eV per atom on average, and a compound carries its elements' errors in proportion.", "The states at the Fermi level are averaged over about 0.1 eV.", "A label such as Sc1 counts that element's sites, in the structure's order.", "The formation energy is relative to hcp Sc (ferromagnetic in r²SCAN, unlike the real metal; the moments lower that metal by about 40 meV per Sc atom), fcc Ag, hcp Zn and fcc Al.", "Our list of phases has no other structure of this formula, so none was compared."], "structure": {"cell": {"a": 4.805, "c": 23.507}, "sites": [["Sc", "6c", 0, 0, 0.1224], ["Sc", "6c", 0, 0, 0.3727], ["Ag", "6c", 0, 0, 0.2467], ["Zn", "3a", 0, 0, 0], ["Al", "3b", 0, 0, 0.5]], "relaxed_in": "r²SCAN", "before_relaxation": {"source": "a calculated one from the Alexandria database", "space_group": "R-3m", "cell": {"a": 4.826, "c": 23.618}, "sites": [["Sc", "6c", 0, 0, 0.1231], ["Sc", "6c", 0, 0, 0.3733], ["Ag", "6c", 0, 0, 0.2474], ["Zn", "3a", 0, 0, 0], ["Al", "3b", 0, 0, 0.5]]}}, "values": {"formation_energy_eV_per_atom": -0.348, "energy_above_hull_meV_per_atom": 10, "cohesive_energy_eV_per_atom": 3.71, "band_gap_eV": 0.0, "states_at_fermi_level_per_eV_per_atom": 0.69, "unenhanced_sommerfeld_coefficient_mJ_per_K2_per_mol_of_atoms": 1.63, "density_g_per_cm3": 5.17, "volume_Å3_per_atom": 19.58, "magnetic_order": "none", "dimensions_of_bonding": 3, "is_polar": false, "nearest_neighbours_Å": {"Sc–Zn": 2.88, "Sc–Ag": 2.9, "Sc–Al": 2.96}, "neighbours": {"Sc1": "1 Zn at 2.88 Å, 4 Ag (3 at 2.90 and 1 at 2.92 Å), 3 Al at 2.96 Å and 6 Sc (3 at 3.39 and 3 at 3.47 Å)", "Sc2": "3 Zn at 2.92 Å, 4 Ag (1 at 2.96 and 3 at 2.99 Å), 1 Al at 2.99 Å and 6 Sc (3 at 3.33 and 3 at 3.39 Å)", "Ag": "8 Sc at 2.90 to 2.99 Å, 3 Al at 3.35 Å and 3 Zn at 3.44 Å", "Zn": "8 Sc (2 at 2.88 and 6 at 2.92 Å) and 6 Ag at 3.44 Å", "Al": "8 Sc (6 at 2.96 and 2 at 2.99 Å) and 6 Ag at 3.35 Å"}, "lowest_mixture_of_other_formulas": [{"formula": "Sc3Ag2Al", "space_group": "Cmmm", "share_of_atoms": 0.375, "formation_energy_eV_per_atom": -0.342, "structure_is_by_analogy": true}, {"formula": "Sc5Ag4Al", "space_group": "P4/mmm", "share_of_atoms": 0.312, "formation_energy_eV_per_atom": -0.311, "structure_is_from": "Alexandria"}, {"formula": "Sc5Zn4Al", "space_group": "P4/mmm", "share_of_atoms": 0.312, "formation_energy_eV_per_atom": -0.424, "structure_is_from": "Alexandria"}], "energy_above_that_mixture_meV_per_atom": 10}, "notes_on_the_results": {"notes": ["No lower state came from starting with parallel or opposed spins."]}, "run_times": {"relaxation_and_ground_state": ["The learned potential PET-MAD, first guess at the structure, which DFT may not use (8 atoms): 13 s on 4 vCPUs (AMD EPYC).", "r²SCAN single point, 11 runs: from 7 s (8 atoms, 242 k-points, light settings) to 26 s (16 atoms, 121 k-points, spin-polarised, light settings) on 4 vCPUs (AMD EPYC), summing to 2.8 min.", "r²SCAN relaxation (8 atoms, 256 k-points, 6 steps): 25 s on 4 vCPUs (AMD EPYC).", "r²SCAN single point with band energies (8 atoms, 256 k-points, bands at 154 k-points): 8 s on 16 vCPUs (AMD EPYC).", "Together these used 16 vCPU-minutes."]}}